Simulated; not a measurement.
{"title": "On MnCl₂(10-14), one Mn atom takes 1 dmpe", "sort": "ligand addition", "process": "A model of a step in thermal atomic layer etching. Materials and reagents are varied systematically, so this pair needn't be a known or workable etch.", "surface": "MnCl₂(10-14). The reacting atom is one of the top Mn atoms, chosen for its low coordination. It starts with 5 Cl as neighbours, of which no Cl is terminal.", "notation": "Each energy is that of its equation's right side less the left, so it's negative where energy is released. What isn't in square brackets is a gas. dmpe is 1,2-bis(dimethylphosphino)ethane.", "series": [{"series": "On chlorides, heavier halides and chlorinated surfaces, a metal atom takes 1 dmpe", "what_changes": "the surface", "here": "MnCl₂(10-14)"}, {"series": "On the (10-14) face of a dichloride of the CdCl₂ type, a metal atom takes 1 dmpe", "what_changes": "the compound", "here": "MnCl₂"}, {"series": "On MnCl₂(10-14), one Mn atom takes 1 of a neutral base", "what_changes": "the ligand", "here": "dmpe"}], "method": {"slab": "The slab was cut from the crystal, at r²SCAN+rVV10's lattice, as a stoichiometric and nonpolar one whose ending the learned potential PET-MAD chose. Both its sides were relaxed in r²SCAN+rVV10 before its lowest atoms were held. Its ions start in high spin, all parallel. The searches for lower electronic states keep that order, and no Hubbard U is used. For this record DFT relaxed all but the 18 held atoms of the slab's 72 (Mn₂₄Cl₄₈), in a periodic cell of 13.15 by 13.15 Å at 66° (1.58 nm²) that is 27.5 Å high.", "dft": "Plane-wave PAW DFT in our DFT code, with a cutoff of 570 eV (around which the plane waves fade out), the Γ point alone, Gaussian smearing of 0.02 eV and a dipole correction. Each gas is one molecule in a box, at the same cutoff. Structures were converged on r²SCAN+rVV10's own forces, to 0.03 eV/Å unless a doubt says otherwise, by our optimiser, in which a learned potential only chooses the next point. Each energy is then a single point with a search for lower electronic states, magnetic ones included. The values in HSE06-D3(BJ), rev-vdW-DF2, RPBE and ωB97M-V are such single points on r²SCAN+rVV10's structures, and not those methods' own minima or saddles. RPBE has no dispersion term, so can put a state that dispersion binds, as it does a large adsorbed molecule, far too high.", "search": "Each changed surface was searched with the potential PET-MAD-S 1.6, learned from r²SCAN without spin, with D3(BJ) added, in 144 to 480 relaxations from random starts, short hot dynamics, ligands placed anew and hops of anions. That potential was shown Mg in place of Mn. The lowest forms were then annealed and ranked again by a second learned potential, for further starts. Only forms in which every ligand is whole and bonded to the reacting atom, and no other metal atom has moved by over 1.6 Å, were counted. Those counts include a deeper search, from new starts and with more moves of anions, for the surface without its Mn atom and 2 Cl. The vacancy was also searched without the limit on moves, which gained 0.1 eV at most. Molecules' shapes and spins were searched with the learned potential OrbMol-v2. DFT relaxed the lowest one or few of each, and its own lowest is given. A lower form may exist.", "crystal": "The bulk crystal is MnCl₂ in the space group R-3m, relaxed in r²SCAN+rVV10, with a 7×7×7 mesh of k-points. It starts as a ferromagnet, and its largest moment in μB ends at 4.6 in HSE06-D3(BJ), 4.6 in RPBE, 4.5 in rev-vdW-DF2, 4.6 in r²SCAN+rVV10 and 4.6 in ωB97M-V."}, "known_errors": ["This sort of step hasn't been checked against measurements on surfaces.", "A search with twice the effort and another seed led DFT to a form of one of the changed surfaces over 0.1 eV lower in 11 of 46 repeated cases (by up to 1.33 eV). Those repeats were made without any deeper search. On halides, slabs with 1.5 to 2.1 times the atoms changed 12 cases' energies by 0.076 eV on average (2.1% of their mean size), and by at most 0.22. VASP, on the same structures and where it found the same total moments, changed 26 cases' energies by 0.035 eV on average (1.3% of their mean size), and by at most 0.18. A finer k-mesh changed 24 cases' energies by 0.007 eV on average (0.2% of their mean size), and by at most 0.08.", "With two or more ligands on the atom, one search alone can miss a far lower form. ", "Molecules and crystals passed our check of the changes between like cases, against measured or tabulated enthalpies, which include the vibrations that these energies lack. r²SCAN+rVV10's mean errors, with their shares of the enthalpies' mean size, were 0.17 eV (5%) for 19 sublimations of halides, 0.10 eV (9%) for 13 gaseous dimers and adducts, 0.31 eV (33%) for 9 gas reactions that each exchange two to four F for Cl (half of it from InF₃ alone) and 0.33 eV (35%) for 4 reactions that form gaseous acetylacetonates. In the first two groups its values mostly lie above the enthalpies. On r²SCAN+rVV10's structures the four shares were 4, 8, 50 and 52% in HSE06-D3(BJ); 11, 10, 39 and 46% in rev-vdW-DF2; 43, 42, 41 and 53% in RPBE; 4, 5, 35 and 24% in ωB97M-V.", "Energies are electronic ones, extrapolated to no smearing, with no zero-point, thermal or entropy terms and no spin–orbit coupling. They hold for this slab and coverage, and the slab's size wasn't varied for this case.", "These are differences between minima. No barrier was calculated, nor any decomposition of the ligands, and each gas is the one written molecule, though some would condense or form larger ones."], "values": [{"quantity": "energy to take up the last ligand", "definition": "[the starting surface] + dmpe → [the surface with 1 dmpe on its Mn atom]", "eV": {"r²SCAN+rVV10": -2.07, "HSE06-D3(BJ)": -2.21, "rev-vdW-DF2": -1.91, "RPBE": -0.71, "ωB97M-V": -2.09}, "agreement": "The 4 methods with dispersion agree on the sign, and span 0.30 eV, or 14% of r²SCAN+rVV10's value. RPBE, without dispersion, has the same sign as r²SCAN+rVV10."}, {"quantity": "energy for the atom to leave with its ligands", "definition": "[the surface with 1 dmpe on its Mn atom] → [the surface without its Mn atom and 2 Cl] + MnCl₂(dmpe)", "eV": {"r²SCAN+rVV10": 2.97, "HSE06-D3(BJ)": 3.29, "rev-vdW-DF2": 2.47, "RPBE": 0.45, "ωB97M-V": 3.35}, "agreement": "The 4 methods with dispersion agree on the sign, and span 0.88 eV, or 30% of r²SCAN+rVV10's value. RPBE, without dispersion, has the same sign as r²SCAN+rVV10."}, {"quantity": "energy for the atom to leave as its plain halide", "definition": "[the starting surface] → [the surface without its Mn atom and 2 Cl] + MnCl₂", "eV": {"r²SCAN+rVV10": 2.81, "HSE06-D3(BJ)": 3.01, "rev-vdW-DF2": 2.31, "RPBE": 1.07, "ωB97M-V": 3.09}, "agreement": "The 4 methods with dispersion agree on the sign, and span 0.78 eV, or 28% of r²SCAN+rVV10's value. RPBE, without dispersion, has the same sign as r²SCAN+rVV10."}, {"quantity": "energy of the whole removal from this site", "definition": "[the starting surface] + dmpe → [the surface without its Mn atom and 2 Cl] + MnCl₂(dmpe)", "eV": {"r²SCAN+rVV10": 0.9, "HSE06-D3(BJ)": 1.08, "rev-vdW-DF2": 0.56, "RPBE": -0.26, "ωB97M-V": 1.26}, "agreement": "The 4 methods with dispersion agree on the sign, and span 0.70 eV, or 78% of r²SCAN+rVV10's value. RPBE, without dispersion, has the opposite sign to r²SCAN+rVV10."}, {"quantity": "energy of the whole removal from the bulk crystal", "definition": "[one Mn atom's share of the bulk crystal] + dmpe → MnCl₂(dmpe)", "eV": {"r²SCAN+rVV10": 0.38, "HSE06-D3(BJ)": 0.48, "rev-vdW-DF2": 0.14, "RPBE": -0.47, "ωB97M-V": 0.64}, "agreement": "The 4 methods with dispersion agree on the sign, and span 0.50 eV, or 132% of r²SCAN+rVV10's value. RPBE, without dispersion, has the opposite sign to r²SCAN+rVV10."}], "states": {"about": "All of these are r²SCAN+rVV10's, unless a key names another method. An atom's number is its place in the cell, and a bonded neighbour is any atom within about 1.3 times the sum of the covalent radii. Atoms' moments are Hirshfeld's. A slab's gap and edges are those of the whole thin slab at its k-points, surface states and underside included, so they aren't the material's own. Where a molecule has no bound empty level, its LUMO is a state of its box. The dipole is the whole cell's, and is positive where its positive end is on top. Numbers differ from state to state. Positions are those of the reacting atom, its ligands and their bonded neighbours, or of the atoms around a vacancy, with the vacuum along +z.", "each": [{"state": "the starting surface", "formula": "Mn₂₄Cl₄₈", "bonded_neighbours_Å": {"Mn10": "Cl62 2.41, Cl61 2.41, Cl28 2.46, Cl59 2.59, Cl60 2.59"}, "bonds_that_tie_it_to_the_surface_Å": {"Mn10": [2.41, 2.41, 2.46, 2.59, 2.59]}, "bader_charges_e": {"Mn10": 1.41}, "moments_muB": {"cell": 120.0, "Mn10": 4.63, "sizes on the other Mn": "4.61 to 4.63"}, "gap_eV": {"r²SCAN+rVV10": 2.5, "HSE06-D3(BJ)": 4.2}, "band_edges_from_the_vacuum_eV": {"r²SCAN+rVV10": {"highest_filled": -6.2, "lowest_empty": -3.71}, "HSE06-D3(BJ)": {"highest_filled": -7.09, "lowest_empty": -2.89}}, "dipole_e_Å": 0.0, "positions_Å": "Mn10 12.88 0.41 13.81; Cl28 13.06 0.14 11.37; Cl59 15.41 -0.12 13.95; Cl60 12.34 -2.12 13.95; Cl61 13.61 2.65 14.31; Cl62 10.54 0.65 14.31"}, {"state": "the surface with 1 dmpe on its Mn atom", "formula": "Mn₂₄P₂C₆H₁₆Cl₄₈", "other_starts_relaxed_by_dft_lie_higher_by_eV": [0.05], "bonded_neighbours_Å": {"Mn10": "Cl62 2.45, Cl61 2.49, Cl28 2.57, Cl60 2.60, Cl59 2.69, P73 2.59"}, "bonds_that_tie_it_to_the_surface_Å": {"Mn10": [2.45, 2.49, 2.57, 2.6, 2.69]}, "ligands'_bonds_to_metal_atoms_Å": ["dmpe: P73–Mn10 2.59, P78–Mn15 2.59"], "rise_from_its_starting_place_Å": 0.26, "bader_charges_e": {"Mn10": 1.37, "P73": 1.62, "P78": 1.62, "sum over the ligands": 0.25}, "moments_muB": {"cell": 120.0, "Mn10": 4.58, "sizes on the other Mn": "4.58 to 4.63"}, "gap_eV": {"r²SCAN+rVV10": 2.32, "HSE06-D3(BJ)": 3.95}, "band_edges_from_the_vacuum_eV": {"r²SCAN+rVV10": {"highest_filled": -4.59, "lowest_empty": -2.27}, "HSE06-D3(BJ)": {"highest_filled": -5.42, "lowest_empty": -1.47}}, "dipole_e_Å": 1.25, "positions_Å": "Mn10 12.91 0.35 14.06; Mn15 9.89 -1.73 14.13; Cl28 13.08 0.15 11.50; Cl59 15.56 -0.07 13.94; Cl60 12.52 -2.22 13.94; Cl61 13.65 2.72 14.22; Cl62 10.48 0.63 14.22; P73 13.08 0.28 16.65; C74 12.16 1.67 17.39; C75 14.77 0.57 17.27; C76 12.59 -1.15 17.71; C77 11.09 -1.44 17.84; P78 10.33 -2.53 16.56; C79 11.30 -4.06 16.72; C80 8.76 -2.97 17.40; H81 11.11 1.64 17.07; H82 12.58 2.60 17.00; H83 12.22 1.66 18.48; H84 15.42 -0.26 16.98; H85 14.78 0.68 18.35; H86 15.17 1.48 16.81; H87 13.13 -2.02 17.34; H88 12.99 -0.93 18.70; H89 10.92 -1.95 18.80; H90 10.51 -0.52 17.88; H91 12.27 -3.95 16.24; H92 11.43 -4.34 17.77; H93 10.77 -4.87 16.20; H94 8.25 -3.72 16.81; H95 8.12 -2.09 17.46; H96 8.95 -3.36 18.40"}, {"state": "dmpe", "formula": "P₂C₆H₁₆", "bader_charges_e": {"P6": 1.57}}, {"state": "the surface without its Mn atom and 2 Cl", "formula": "Mn₂₃Cl₄₆", "bonded_neighbours_Å": {"Cl27": "Mn22 2.41, Mn23 2.41", "Cl58": "Mn21 2.30, Mn22 2.53", "Cl59": "Mn14 2.30, Mn23 2.53", "Mn22": "Cl27 2.41, Cl58 2.53, Cl52 2.53, Cl57 2.61, Cl48 2.61, Cl46 2.66", "Mn23": "Cl27 2.41, Cl59 2.53, Cl52 2.53, Cl44 2.61, Cl55 2.61, Cl50 2.66", "Mn21": "Cl58 2.30, Cl63 2.35, Cl57 2.43, Cl56 2.44", "Mn14": "Cl59 2.30, Cl60 2.35, Cl44 2.43, Cl45 2.44"}, "moments_muB": {"cell": 115.0, "sizes on the other Mn": "4.60 to 4.63"}, "gap_eV": {"r²SCAN+rVV10": 2.47, "HSE06-D3(BJ)": 4.17}, "dipole_e_Å": 0.17, "positions_Å": "Mn14 9.83 -2.12 13.86; Mn21 16.43 2.19 13.86; Mn22 15.44 -0.28 11.58; Mn23 12.49 -2.21 11.58; Cl27 13.07 0.13 11.41; Cl58 15.49 0.10 14.08; Cl59 12.12 -2.10 14.08"}, {"state": "MnCl₂(dmpe)", "formula": "MnP₂C₆H₁₆Cl₂", "bonded_neighbours_Å": {"Mn1": "Cl2 2.24, Cl3 2.28, P4 2.55, P9 2.55"}, "bader_charges_e": {"Mn1": 1.24, "Cl2": -0.74, "Cl3": -0.74, "P4": 1.62, "P9": 1.62}, "moments_muB": {"molecule": 5.0, "Mn1": 4.47, "Cl2": 0.16, "Cl3": 0.15}, "homo_lumo_gap_eV": {"r²SCAN+rVV10": 2.64, "HSE06-D3(BJ)": 4.18}, "positions_Å": "Mn1 10.96 8.78 11.17; Cl2 12.15 10.51 11.96; Cl3 10.73 6.54 11.53; P4 10.86 8.59 8.64; C5 11.29 9.94 7.49; C6 11.59 7.11 7.86; C7 9.06 8.35 8.35; C8 8.22 9.41 9.07; P9 8.49 9.37 10.89; C10 7.68 10.90 11.45; C11 7.35 8.06 11.45; H12 12.37 10.10 7.52; H13 10.98 9.71 6.47; H14 10.81 10.87 7.81; H15 11.22 6.97 6.84; H16 11.34 6.24 8.47; H17 12.67 7.22 7.84; H18 8.82 7.35 8.73; H19 8.85 8.35 7.27; H20 7.15 9.28 8.85; H21 8.50 10.41 8.73; H22 7.65 10.91 12.54; H23 8.27 11.76 11.13; H24 6.66 10.99 11.06; H25 6.33 8.23 11.10; H26 7.71 7.09 11.09; H27 7.35 8.01 12.54"}, {"state": "MnCl₂", "formula": "MnCl₂", "bonded_neighbours_Å": {"Mn1": "Cl2 2.16, Cl3 2.16"}, "bader_charges_e": {"Mn1": 1.31, "Cl3": -0.66}, "moments_muB": {"molecule": 5.0, "Mn1": 4.75, "Cl2": 0.13, "Cl3": 0.13}}]}, "run_times": ["r²SCAN+rVV10 relaxation in our DFT code, with the learned potential PET-MAD choosing the steps, 5 runs (69 to 96 atoms): 179 to 330 s each on 16 vCPUs (AMD EPYC, Intel Xeon).", "r²SCAN+rVV10 single point in our DFT code, with a search for lower electronic states, 5 runs (69 to 96 atoms): 123 to 403 s each on 16 vCPUs (AMD EPYC, Intel Xeon, Intel Xeon 6975P-C).", "search for low forms with the learned potential PET-MAD and D3(BJ), 5 runs (69 to 96 atoms): 584 to 1,474 s each on 16 vCPUs (AMD EPYC, Intel Xeon).", "search for low forms with the learned potential PET-MAD and D3(BJ) (72 atoms): 858 s on 32 vCPUs (AMD EPYC).", "rev-vdW-DF2 single point in our DFT code, with a search for lower electronic states, 4 runs (69 to 96 atoms): 45 to 164 s each on 16 vCPUs (AMD EPYC, Intel Xeon 6975P-C).", "RPBE single point in our DFT code, with a search for lower electronic states, 4 runs (69 to 96 atoms): 33 to 124 s each on 16 vCPUs (AMD EPYC, Intel Xeon).", "HSE06-D3(BJ) single point in our DFT code, with a search for lower electronic states, 3 runs (69 to 72 atoms): 20 to 24 s each on one H200.", "ωB97M-V single point in our DFT code, with a search for lower electronic states, 2 runs (69 to 72 atoms): 53 to 66 s each on one H200.", "anneals by molecular dynamics, and relaxations with a learned potential, and not DFT, 3 runs (69 to 96 atoms): 73 to 120 s each on one shared H100.", "HSE06-D3(BJ) single point in our DFT code, with a search for lower electronic states (96 atoms): 27 s on one H100.", "ωB97M-V single point in our DFT code, with a search for lower electronic states, 2 runs (69 to 96 atoms): 70 to 72 s each on one H100.", "search for a molecule's low forms with the learned potential OrbMol-v2, 3 runs (3 to 27 atoms): 31 to 182 s each on 8 vCPUs (AMD EPYC, Intel Xeon).", "r²SCAN+rVV10 relaxation of a molecule in our DFT code, with the learned potential OrbMol-v2 choosing the steps, 3 runs (3 to 27 atoms): 48 to 436 s each on 16 vCPUs (AMD EPYC, Intel Xeon).", "r²SCAN+rVV10 single point of a molecule in our DFT code, with a search for lower electronic states, 2 runs (24 to 27 atoms): 134 to 182 s each on 16 vCPUs (Intel Xeon, Intel Xeon 6975P-C).", "rev-vdW-DF2 single point of a molecule in our DFT code, with a search for lower electronic states, 2 runs (24 to 27 atoms): 66 to 94 s each on 16 vCPUs (Intel Xeon).", "RPBE single point of a molecule in our DFT code, with a search for lower electronic states, 2 runs (24 to 27 atoms): 31 to 63 s each on 16 vCPUs (Intel Xeon).", "HSE06-D3(BJ) single point of a molecule in our DFT code, with a search for lower electronic states, 2 runs (24 to 27 atoms): 12 to 17 s each on one H100.", "ωB97M-V single point of a molecule in our DFT code, with a search for lower electronic states, 2 runs (24 to 27 atoms): 19 to 41 s each on one H100.", "r²SCAN+rVV10 single point of a molecule in our DFT code, with a search for lower electronic states (3 atoms): 61 s on 8 vCPUs (AMD EPYC).", "rev-vdW-DF2 single point of a molecule in our DFT code, with a search for lower electronic states (3 atoms): 35 s on 8 vCPUs (AMD EPYC).", "RPBE single point of a molecule in our DFT code, with a search for lower electronic states (3 atoms): 20 s on 8 vCPUs (AMD EPYC).", "HSE06-D3(BJ) single point of a molecule in our DFT code, with a search for lower electronic states (3 atoms): 15 s on one H200.", "ωB97M-V single point of a molecule in our DFT code, with a search for lower electronic states (3 atoms): 23 s on one H200.", "r²SCAN+rVV10 single point of the bulk crystal in our DFT code, with a search for lower electronic states (3 atoms): 7 s on 16 vCPUs (AMD EPYC).", "rev-vdW-DF2 single point of the bulk crystal in our DFT code, with a search for lower electronic states (3 atoms): 6 s on 16 vCPUs (AMD EPYC).", "RPBE single point of the bulk crystal in our DFT code, with a search for lower electronic states (3 atoms): 6 s on 16 vCPUs (AMD EPYC).", "HSE06-D3(BJ) single point of the bulk crystal in our DFT code, with a search for lower electronic states (3 atoms): 14 s on one H100.", "ωB97M-V single point of the bulk crystal in our DFT code, with a search for lower electronic states (3 atoms): 23 s on one H200."]}